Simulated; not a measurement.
{"film": "hydrogenated amorphous silicon carbide (SiC:H) with 42% H", "guest": "Sn", "charge": "0", "method": "Plane-wave PAW DFT in our DFT code, at Γ, in fixed periodic cells with one added atom of the guest. Many starts were proposed by a learned potential, and r²SCAN found every structure here, with a cutoff of 330 eV, coarse grids and a held total spin. Energies are single points at those structures, with a free spin and the program's search for lower electronic states, in r²SCAN, r²SCAN+rVV10 and PBEsol at 570 eV, and in HSE06 and DD-PBE0 at 510 eV. (The cutoffs are smooth, and the program's warnings quote their upper ends, 10% higher.) Another method may prefer another site, spin or path than r²SCAN's. DD-PBE0 is PBE0 with 1/ε∞ of exact exchange, here 0.24. A full shell with a wide gap was tested for a magnetic state only in r²SCAN. There is no spin–orbit coupling, and no thermal or zero-point term. A cell's highest filled and lowest empty Kohn–Sham levels are given where they lie at the guest, shifted for its images, which can put them outside the gap.", "cells": "The film is modelled by 5 periodic cells, with no surface, which were chosen from 12 for a low energy and a wide gap. Each was built from chosen groups, with no dangling bond, by Wooten, Winer and Weaire's bond switching on our own rough springs, at a chosen 1.95 g/cm³, so its chemistry is assumed, and a deposited film has more defects. The learned potential PET-MAD-S 1.6 then relaxed each, with or without a brief anneal, and kept whichever of 70 or more local disturbances lowered it, and r²SCAN+rVV10 relaxed it to zero stress. This record uses 3 of them.", "check_against_measurements": "This film and charge haven't been checked. In the method's main check, which it missed, singly charged ions' barriers in SiO₂ and As₂Se₃ were about a quarter too low. Six looser comparisons were from 56% too low to 31% too high, and four disputed or doubtful measurements were missed by factors of 2 to 9.", "known_errors": "Cells' barriers scatter by a median 21% of their mean. A missed chain leaves a barrier too high, and a missed site too low. Searched twice as hard from another seed, 11 barriers under 2.8 eV moved by a mean of 7% (37% at worst). Higher ones are usually too high: 11 moved by a mean of 12% (39% at worst), mostly downwards. The RPA, at r²SCAN's structures, differed from 113 full shells' barriers by a mean of 4%, and VASP's r²SCAN from 14 barriers by 1%. In cells four times as large, 9 barriers at charge +1 moved by a mean of 1.4%, and 3 other saddles weren't found again. Real films have rarer and deeper traps, and other defects, than a few small cells do.", "film_alone": {"atoms_in_a_cell": {"Si": 40, "C": 44, "H": 60}, "density_g_per_cm3": 1.98, "r²SCAN_permittivity_at_Γ_as_a_median_of_three_cells": {"static": 5.76, "optical": 4.25}, "gap_at_Γ_eV": {"r²SCAN": 3.09, "r²SCAN+rVV10": 3.06, "PBEsol": 2.67, "HSE06": 3.7, "DD-PBE0": 4.37}}, "definitions": "A cell's barrier is the highest top on the lowest chain of hops found that takes the guest from its lowest site to a site at least 10 Å away, and counts from the lowest site. The search, in r²SCAN, pulled the guest from the low sites in many directions, ran elastic bands between some of them, converged the saddles that mattered, and relaxed to both sides of each. The other methods were run only at the first site and r²SCAN's one or two highest tops, so they can miss their own highest. It's that atom's own barrier, with no field and no other defect. The charge is the whole cell's, and the barrier has no correction for its images. The film's strain energy is that of its atoms as they stand, with the guest taken away, over the untouched film. Its lasting change compares the last site with the first, each emptied and relaxed. Two of the film's atoms count as bonded up to 0.33 Å over their covalent radii's sum, unless both are Si, Ge, B or P and they share two or more N, O or C neighbours. A bond is listed as broken or made only if their distance also changes by over 0.5 Å, and a metal's contacts with metals, Si or Ge aren't listed.", "this_charge's_mean_energy_over_the_stablest_at_mid-gap_eV": {"r²SCAN": 0.0, "HSE06": 0.0}, "mean_barrier_eV": {"r²SCAN": 2.77, "r²SCAN+rVV10": 2.74, "PBEsol": 2.49, "HSE06": 2.84, "DD-PBE0": 2.84}, "methods_spread_percent_of_r²SCAN's": 13, "methods_agree_on_the_cells'_order": true, "rates": {"about": "log₁₀ of the rate a second of such a move, from each method's mean barrier, with an assumed prefactor of 10¹³ a second, no field, and the film and the charge unchanged. An error of 0.2 eV is 1.5 powers of ten at 400 °C.", "100 °C": {"r²SCAN": -24.4, "r²SCAN+rVV10": -24.0, "PBEsol": -20.6, "HSE06": -25.4, "DD-PBE0": -25.4, "r²SCAN's_slowest_and_fastest_cells": [-29.2, -17.1]}, "400 °C": {"r²SCAN": -7.7, "r²SCAN+rVV10": -7.5, "PBEsol": -5.6, "HSE06": -8.3, "DD-PBE0": -8.3, "r²SCAN's_slowest_and_fastest_cells": [-10.4, -3.7]}}, "by_cell": {"cell 1": {"search": "8 paths that a learned potential proposed, 319 pulls (86 of them drawing together atoms of the film that had lost a bond) and 16 bands met 141 sites and 35 converged saddles, in 17,329 force calls, of which the last 7,886 gained little or nothing.", "barrier_eV": {"r²SCAN": 2.95, "r²SCAN+rVV10": 2.92, "PBEsol": 2.66, "HSE06": 2.99, "DD-PBE0": 2.99}, "r²SCAN": {"lowest_site": {"film's_bonds_changed": {"broken": {"C–H": 1}}, "neighbours_Å": "H 1.76, H 2.09, C 2.35", "cell's_moment_μB": 0, "lowest_empty_level": {"over_the_film's_valence_edge_eV": 2.62, "share_on_the_guest": 0.35}, "film's_strain_energy_eV": 4.2, "atoms_within_3.6_Å_of_the_guest_xyz": "H -1.52 -0.58 0.69; H 0.22 -2.07 0.22; C 1.04 -0.35 2.08; Si 0.44 -2.10 1.79; H -1.78 -0.59 -2.19; H -2.59 1.32 -0.17; H 0.66 0.35 -2.94; H -1.90 0.78 2.27; H 2.72 1.02 -1.34; H 0.87 2.42 -1.95; Si 2.83 0.12 1.55; H 2.52 2.07 0.07; H 3.17 -0.75 0.41; H -1.16 2.34 1.99; C -1.31 1.56 2.74; Si 0.30 0.83 3.37; H 0.81 3.14 1.45; H 2.55 -2.42 -0.52"}, "highest_top": {"distance_from_the_lowest_site_Å": 9.0, "film's_bonds_changed_since_then": {"broken": {"Si–H": 2}, "made": {"Si–H": 2, "C–H": 1}}, "neighbours_Å": "H 2.18, C 2.52, Si 2.58", "cell's_moment_μB": 0, "highest_filled_level": {"over_the_film's_valence_edge_eV": 1.38, "share_on_the_guest": 0.31}, "lowest_empty_level": {"over_the_film's_valence_edge_eV": 2.49, "share_on_the_guest": 0.33}, "film's_strain_energy_eV": 2.27, "atoms_within_3.6_Å_of_the_guest_xyz": "H -1.36 -1.56 0.69; H 0.60 -2.30 -0.37; H 1.09 0.76 -2.06; C 1.80 -0.99 1.46; Si 0.38 0.45 2.51; H 2.38 -1.19 0.57; H 1.62 2.05 -0.94; C 1.89 1.47 -1.83; H 0.47 2.66 1.44; H -1.11 1.84 -2.23; H -1.86 -1.17 -2.22; H 1.53 -1.94 1.92; C -2.36 -1.86 1.05; H -0.41 -0.25 -3.19; H 2.64 -1.69 -0.91; C 1.08 2.17 2.18; H 2.49 -0.46 2.13; H 2.07 2.05 1.74; C 0.62 -3.29 -0.84; C -1.35 0.14 3.24; H -1.44 2.56 1.96"}, "hops": [{"top_eV": 2.6, "neighbours_at_the_top_Å": "H 1.90, H 2.26, Si 2.70", "next_site_eV": 0.78, "neighbours_there_Å": "H 2.10, C 2.23, H 2.27, Si 2.60", "guest_moves_Å": 4.5, "film's_largest_move_Å": 2.3, "lesser_sites_passed": 1}, {"top_eV": 2.58, "neighbours_at_the_top_Å": "H 1.94, Si 3.01", "next_site_eV": 0.72, "neighbours_there_Å": "H 1.77, H 2.11, Si 2.71", "guest_moves_Å": 2.1, "film's_largest_move_Å": 2.5}, {"top_eV": 1.53, "neighbours_at_the_top_Å": "H 1.80, H 1.80, Si 2.58", "next_site_eV": 0.72, "neighbours_there_Å": "H 1.77, H 2.11, Si 2.71", "guest_moves_Å": 0.0, "film's_largest_move_Å": 2.4, "lesser_sites_passed": 1}, {"top_eV": 2.52, "neighbours_at_the_top_Å": "H 1.74, H 2.16, H 2.23, C 2.40, Si 2.42", "next_site_eV": 1.88, "neighbours_there_Å": "H 1.76, C 2.33, Si 2.55", "guest_moves_Å": 3.5, "film's_largest_move_Å": 4.2}, {"top_eV": 2.48, "neighbours_at_the_top_Å": "H 1.90, C 2.38", "next_site_eV": 1.65, "neighbours_there_Å": "H 1.91", "guest_moves_Å": 2.2, "film's_largest_move_Å": 2.2, "lesser_sites_passed": 1}, {"top_eV": 2.95, "neighbours_at_the_top_Å": "H 2.18, C 2.52, Si 2.58", "next_site_eV": 1.77, "neighbours_there_Å": "H 2.19, C 2.20, Si 2.51", "guest_moves_Å": 2.8, "film's_largest_move_Å": 2.7}], "film's_bonds_changed_at_the_end": {"broken": {"Si–H": 2, "Si–C": 1}, "made": {"Si–H": 2, "C–H": 1}}, "lasting_change_in_the_film_eV": 0.0}}, "cell 2": {"search": "13 paths that a learned potential proposed, 304 pulls (27 of them drawing together atoms of the film that had lost a bond) and 22 bands met 130 sites and 49 converged saddles, in 14,848 force calls, of which the last 7,573 gained little or nothing.", "barrier_eV": {"r²SCAN": 3.12, "r²SCAN+rVV10": 3.07, "PBEsol": 2.71, "HSE06": 3.21, "DD-PBE0": 3.22}, "r²SCAN": {"lowest_site": {"film's_bonds_changed": {"broken": {"Si–Si": 1, "Si–C": 1}}, "neighbours_Å": "C 2.11, Si 2.50, Si 2.54, Si 2.56", "cell's_moment_μB": 0, "lowest_empty_level": {"over_the_film's_valence_edge_eV": 2.6, "share_on_the_guest": 0.17}, "film's_strain_energy_eV": 4.66, "atoms_within_3.6_Å_of_the_guest_xyz": "C -1.11 0.99 -1.49; Si -0.31 1.91 1.58; Si 0.75 -1.84 1.58; Si -2.06 -1.20 0.93; H 0.46 -2.51 -0.75; H -0.48 1.70 -2.01; H 2.21 0.79 -1.32; H 1.89 2.30 -0.57; Si -2.47 1.76 -0.38; H 2.81 0.61 1.17; C -0.97 -2.51 1.76; H 3.07 -0.47 -1.04; Si -1.96 0.00 -2.72; C 1.45 -0.85 2.94; C 2.61 1.79 -1.22; H 0.26 3.14 -1.37; C -1.51 3.06 0.62; Si 2.29 0.76 2.55; H 1.74 -2.86 1.14; C -0.11 -3.41 -0.99"}, "highest_top": {"distance_from_the_lowest_site_Å": 4.6, "film's_bonds_changed_since_then": {"broken": {"Si–H": 1}, "made": {"Si–C": 1}}, "neighbours_Å": "H 1.76, H 2.08, H 2.15", "cell's_moment_μB": 0, "lowest_empty_level": {"over_the_film's_valence_edge_eV": 1.83, "share_on_the_guest": 0.31}, "film's_strain_energy_eV": 4.08, "atoms_within_3.6_Å_of_the_guest_xyz": "H -1.59 0.06 -0.77; H 0.92 1.78 -0.56; H -0.92 1.41 1.34; H -1.08 -2.08 0.92; H 0.79 -2.10 -1.51; H 0.91 -1.17 2.29; H -0.10 -1.05 -2.63; H 2.45 1.28 0.98; C -1.67 2.20 1.08; H 2.47 -1.68 -0.31; C 0.83 -1.62 -2.49; C -0.47 -2.93 1.27; Si 1.90 1.96 -1.73; Si 1.31 -2.45 1.72; Si -2.57 2.08 -0.59; H 0.26 0.86 -3.28; H -1.73 -0.05 2.99; H -3.09 -1.70 -0.46; C 3.18 0.57 -1.50; H -0.09 3.55 -0.55"}, "hops": [{"top_eV": 3.12, "neighbours_at_the_top_Å": "H 1.76, H 2.08, H 2.15", "next_site_eV": 1.03, "neighbours_there_Å": "C 2.25, Si 2.53", "guest_moves_Å": 6.3, "film's_largest_move_Å": 2.3, "lesser_sites_passed": 4}, {"top_eV": 2.87, "neighbours_at_the_top_Å": "H 2.00", "next_site_eV": 1.29, "neighbours_there_Å": "H 1.75, H 2.11, Si 2.59", "guest_moves_Å": 4.8, "film's_largest_move_Å": 2.2, "lesser_sites_passed": 3}, {"top_eV": 2.57, "neighbours_at_the_top_Å": "H 2.21, H 2.27", "next_site_eV": 1.55, "neighbours_there_Å": "H 1.76, H 2.22, Si 2.65", "guest_moves_Å": 2.5, "film's_largest_move_Å": 2.1, "lesser_sites_passed": 1}, {"top_eV": 2.79, "neighbours_at_the_top_Å": "H 1.83, H 2.02", "next_site_eV": 0.95, "neighbours_there_Å": "H 1.79, C 2.24, H 2.25", "guest_moves_Å": 1.8, "film's_largest_move_Å": 2.9}, {"top_eV": 2.92, "neighbours_at_the_top_Å": "H 1.80, H 2.00", "next_site_eV": 0.46, "neighbours_there_Å": "H 1.71, H 1.72, Si 2.49, Si 2.54", "guest_moves_Å": 2.4, "film's_largest_move_Å": 2.6, "lesser_sites_passed": 6}, {"top_eV": 2.77, "neighbours_at_the_top_Å": "H 2.03, H 2.10", "next_site_eV": 2.26, "neighbours_there_Å": "H 2.04, C 2.49, Si 2.58", "guest_moves_Å": 2.4, "film's_largest_move_Å": 2.6, "lesser_sites_passed": 1}], "film's_bonds_changed_at_the_end": {"broken": {"Si–C": 1}, "made": {"Si–Si": 1, "Si–C": 1}}, "lasting_change_in_the_film_eV": 0.0}}, "cell 3": {"search": "4 paths that a learned potential proposed, 179 pulls (24 of them drawing together atoms of the film that had lost a bond) and 11 bands met 100 sites and 19 converged saddles, in 9,614 force calls, of which the last 3,691 gained little or nothing.", "barrier_eV": {"r²SCAN": 2.23, "r²SCAN+rVV10": 2.22, "PBEsol": 2.11, "HSE06": 2.32, "DD-PBE0": 2.33}, "r²SCAN": {"lowest_site": {"film's_bonds_changed": {"broken": {"Si–H": 1}}, "neighbours_Å": "H 1.78, H 2.07, Si 2.70", "cell's_moment_μB": 0, "highest_filled_level": {"over_the_film's_valence_edge_eV": 0.12, "share_on_the_guest": 0.32}, "film's_strain_energy_eV": 4.0, "atoms_within_3.6_Å_of_the_guest_xyz": "H 1.10 0.29 1.37; H 1.84 0.36 -0.88; H -1.00 -0.49 2.11; Si 0.53 -2.65 -0.01; H -2.34 1.51 0.61; H 1.08 2.84 -0.43; H -2.57 -1.88 -0.20; Si 2.88 1.46 -1.09; C -3.08 1.03 1.26; Si -2.19 0.21 2.71; H 1.91 -2.28 -1.93; H -1.83 -1.99 -2.32"}, "highest_top": {"distance_from_the_lowest_site_Å": 1.5, "film's_bonds_changed_since_then": {"broken": {"C–H": 1}, "made": {"Si–H": 1}}, "neighbours_Å": "H 2.03, H 2.04, H 2.13", "cell's_moment_μB": 0, "highest_filled_level": {"over_the_film's_valence_edge_eV": 1.17, "share_on_the_guest": 0.23}, "lowest_empty_level": {"over_the_film's_valence_edge_eV": 2.09, "share_on_the_guest": 0.32}, "film's_strain_energy_eV": 2.52, "atoms_within_3.6_Å_of_the_guest_xyz": "H 0.77 -1.03 1.58; H -1.52 -0.92 1.02; H -0.44 -1.65 -1.27; H 1.27 0.03 -1.94; H -2.76 0.91 -0.76; H 2.08 1.01 1.91; H 0.54 2.44 -1.72; Si -2.79 -0.17 1.45; H -1.64 1.94 1.96; Si 0.01 -3.17 -1.27; Si 2.32 1.04 -2.34; H -0.54 -3.26 1.04; C -2.18 1.20 2.57; C 3.01 -1.91 0.27"}, "hops": [{"top_eV": 0.54, "neighbours_at_the_top_Å": "H 1.84, H 1.94, Si 2.73", "next_site_eV": 0.0, "neighbours_there_Å": "H 1.77, H 2.08, Si 2.69", "guest_moves_Å": 0.8, "film's_largest_move_Å": 2.2}, {"top_eV": 1.22, "neighbours_at_the_top_Å": "H 1.77, H 1.83, Si 2.83", "next_site_eV": 0.13, "neighbours_there_Å": "H 1.78, H 2.08, Si 2.59", "guest_moves_Å": 1.5, "film's_largest_move_Å": 2.5, "lesser_sites_passed": 1}, {"top_eV": 2.23, "neighbours_at_the_top_Å": "H 2.03, H 2.04, H 2.13", "next_site_eV": 1.71, "neighbours_there_Å": "H 1.76, H 1.96, H 2.06, H 2.27", "guest_moves_Å": 0.6, "film's_largest_move_Å": 2.3}, {"top_eV": 2.2, "neighbours_at_the_top_Å": "H 1.70, H 2.10", "next_site_eV": 0.48, "neighbours_there_Å": "H 1.78, H 2.08, C 2.33", "guest_moves_Å": 3.1, "film's_largest_move_Å": 1.4}, {"top_eV": 2.1, "neighbours_at_the_top_Å": "H 1.75, H 1.82", "next_site_eV": 1.7, "neighbours_there_Å": "H 1.75, H 1.91, H 2.26", "guest_moves_Å": 3.8, "film's_largest_move_Å": 4.7, "lesser_sites_passed": 1}, {"top_eV": 2.09, "neighbours_at_the_top_Å": "H 1.74, H 2.07", "next_site_eV": 1.71, "neighbours_there_Å": "H 1.75, H 1.96, H 2.03", "guest_moves_Å": 3.3, "film's_largest_move_Å": 4.0, "lesser_sites_passed": 3}], "film's_bonds_changed_at_the_end": {"broken": {"C–H": 1}, "made": {"Si–H": 1}}, "lasting_change_in_the_film_eV": 2.7}}}, "doubts": ["Some of these results are doubtful; see the notes after them."], "notes_on_the_results": {"doubts": ["In the single step over the highest top in cell 2, one of the film's atoms moves 3.8 Å, and the guest only 0.4 Å. That may be what frees the guest, or a lower chain may avoid it.", "In cell 3 the guest leaves the film damaged, so a lower way probably exists, which may be a collective one."]}, "run_times": ["further relaxations at one charge, in r²SCAN at the searches' cutoff, in our DFT code, 3 runs (145 atoms): 1,135 to 2,030 s each on 8 vCPUs (Intel Xeon).", "a stretch of the search for hops, in r²SCAN at the searches' cutoff, in our DFT code, 8 runs (145 atoms): 3,855 to 7,367 s each on 16 vCPUs (AMD EPYC, Intel Xeon, Intel Xeon 6975P-C, Intel Xeon Platinum 8488C).", "searches for saddles and their ends with a learned potential, and not DFT, 6 runs (145 atoms): 240 to 532 s each on one shared H100.", "saddles from proposed paths, in r²SCAN at the searches' cutoff, in our DFT code, 3 runs (145 atoms): 3,716 to 10,807 s each on 8 vCPUs (Intel Xeon).", "bands that could complete a lower chain, in r²SCAN at the searches' cutoff, in our DFT code, 2 runs (145 atoms): 49 to 96 s each on one H100.", "single points in r²SCAN, with the search for lower states, in our DFT code, 10 runs (144 to 145 atoms): 51 to 1,331 s each on 8 vCPUs (AMD EPYC, AMD EPYC 9755, Intel Xeon).", "single points in r²SCAN, then r²SCAN+rVV10, then PBEsol, with the search for lower states, in our DFT code, 7 runs (145 atoms): 114 to 858 s each on 8 vCPUs (AMD EPYC, AMD EPYC 9755, Intel Xeon).", "single points in HSE06, then DD-PBE0, with the search for lower states, in our DFT code, 7 runs (145 atoms): 27 to 35 s each on one H100.", "relaxations of the film with the guest taken out, in r²SCAN at the searches' cutoff, in our DFT code, 3 runs (144 atoms): 176 to 788 s each on 4 vCPUs (AMD EPYC 9755, Intel Xeon)."]}